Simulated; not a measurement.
{"property": "adsorption energy", "adsorbate": "SiMe3Cl", "adsorbate_name": "chlorotrimethylsilane", "adsorbate_formula": "C3H9ClSi", "surface": "bare Ag(111)", "series": ["Adsorption of SiMe3Cl on the close-packed faces of bare metals, changing the metal"], "definition": "The energy of the slab with one adsorbate, less those of the relaxed clean slab and the free adsorbate, so that a negative one means binding. It has no zero-point, thermal or spin–orbit term.", "method": "Plane-wave PAW DFT, with a dipole correction and Gaussian smearing of 0.2 eV, extrapolated to none. r²SCAN+rVV10 relaxed the slabs at a cutoff of 570 eV with a shifted 2×2 mesh, and their energies are single points with a shifted 4×4 mesh. rev-vdW-DF2 and vdW-DF2 each relaxed the lowest structure and its references again, with no search of its own (so a looser form may be lower in it) and with the slab scaled to its own lattice, at 510 eV (570 for vdW-DF2). The free adsorbate is in a box, at Γ with 0.01 eV of smearing, relaxed from a conformer that the learned potential OrbMol chose. The DFT code's cutoffs are the middle of a smooth edge, and its single points have its search for lower electronic states. The slab's runs have no spin.", "slab": "The slab was cut from the bulk crystal, with 4 atomic layers. The lowest 2 are held at the bulk's places. Its cell has 64 Ag, and one adsorbate on one side, which is 0.87 per nm².", "search": "The learned potential PET-MAD with D3 and another learned potential proposed poses from 240 starts and 48 further moves. DFT took a few steps in 10 trials, and went on to relax 4. The search was for the whole molecule, and didn't look for its reactions, whose products may lie much lower. Starts were put in contact, so a barrier may lie between the gas and a structure here.", "known_errors": "Against 16 measured energies of NH₃ and small organic molecules on Cu, Ag, Au and Pt, r²SCAN+rVV10 failed our check. It missed them by 0.22 eV on average (31% of their mean), always binding too strongly, and changes between like cases by 0.22 eV (42%). The other methods' errors in the energies were 11% in rev-vdW-DF2, 34% in vdW-DF2 and 55% in RPBE (4 cases). None of those adsorbates had Cl or Si. Against the RPA on its own structures, on Cu, Ru, Mo and TiN, r²SCAN+rVV10 bound molecules more strongly by 0.42 eV on average (44%, in 38 cases), and atoms and radicals by 0.45 eV (12%, in 17). rev-vdW-DF2 did so by 21% and 13%. In 70 random cases, two searches that were at least as thorough as this one differed by over 0.05 eV in five (by up to 1.2 eV, or about 50%), and in a sixth only one of them found a minimum with the molecule whole. So a lower structure is missed in a few per cent or more. In 25 cases, 1.3 to 2 times the area moved the energy by 0.02 eV on average (1%), and 0.19 at most. On ten metallic faces two more held layers moved CO's and O's energies by 0.06 eV on average (2%), and by 0.13 at most.", "adsorption_energy_eV": {"r²SCAN+rVV10": -0.54, "rev-vdW-DF2": -0.41, "vdW-DF2": -0.37}, "agreement": "The 3 functionals agree on the sign. They span 0.17 eV, or 31% of r²SCAN+rVV10's value.", "log10_of_the_desorption_rate_per_s": {"about": "Only an estimate, which takes the binding energy for the barrier. Its prefactor of 1e16 per second is assumed, and could be off by two or three powers of ten. Each 0.1 eV of error in the energy is about another, and r²SCAN+rVV10 mostly binds too strongly, so the true rate is probably higher, and may lie outside the range. A reaction may come first.", "150 °C": {"r²SCAN+rVV10": 10, "range_over_the_functionals": [10, 12]}, "300 °C": {"r²SCAN+rVV10": 11, "range_over_the_functionals": [11, 13]}}, "in_r²SCAN+rVV10": {"geometry": {"about": "A bond here is a distance within 0.4 Å of the sum of two covalent radii, or 0.3 Å with H, and a partial one within about 0.7 Å.", "binding": "Its Cl is near enough to the surface's Ag for a long or partial bond.", "bonds_to_the_surface": {"adsorbate Cl (which had bonds to 1 Si) to surface Ag": {"ang": [2.93], "bond_index_ICOBI": [0.05]}}, "height_of_its_lowest_Cl_over_the_outermost_Ag_ang": 2.9, "its_most_changed_bonds_free_and_adsorbed_ang": {"Si–Cl": [[2.081, 2.108]]}, "largest_move_in_the_slab_but_for_H_ang": {"Ag": 0.03}, "shortest_distance_to_its_periodic_images_ang": 7.3}, "parts_of_the_energy_eV": {"straining_the_slab": 0.01, "straining_the_adsorbate": 0.01, "joining_the_two_in_those_shapes": -0.56}, "rVV10's_term_within_the_whole_eV": -0.38, "bader_charges_e": {"net_on_the_adsorbate's_atoms": -0.02, "at_its_closest_bonds_before_and_after": {"adsorbate Cl (which had bonds to 1 Si)": [-0.81, -0.79], "surface Ag": [-0.02, 0.05]}}, "dipole_of_the_free_adsorbate_debye": 2.26, "work_function_clean_and_covered_eV": [4.51, 3.74], "d_band_centre_of_the_clean_site_from_the_fermi_level_eV": {"Ag": -4.39}, "structure": {"about": "In Å, from the slab's nearest atom, with z along the outward normal.", "cell_ang": [[11.53, 0.0, 0.0], [-5.765, 9.985, 0.0], [0.0, 0.0, 28.0]], "adsorbate": ["Si 2.05 1.37 4.06", "C 3.85 1.33 3.62", "H 4.37 0.57 4.21", "H 3.99 1.07 2.56", "H 4.33 2.29 3.79", "C 1.17 -0.20 3.61", "H 1.55 -1.03 4.21", "H 0.10 -0.12 3.77", "H 1.34 -0.45 2.55", "C 1.78 1.85 5.83", "H 0.71 1.93 6.06", "H 2.21 1.09 6.50", "H 2.24 2.81 6.06", "Cl 1.18 2.92 2.92"], "nearest_atoms_of_the_slab": ["Ag 0.00 0.00 0.00", "Ag 1.45 2.50 0.03", "Ag 4.34 2.50 0.00", "Ag 2.90 0.00 -0.01", "Ag 1.45 -2.49 0.01", "Ag 5.78 0.00 0.01", "Ag 0.00 5.01 0.00", "Ag -1.45 2.50 0.01", "Ag 2.89 5.01 0.01", "Ag -1.43 -2.49 0.02"]}}, "as_the_other_functionals_relaxed_it": {"rev-vdW-DF2": {"lattice_longer_by_percent": 0.8, "distance_from_its_Cl_to_Ag_ang": 3.02}, "vdW-DF2": {"lattice_longer_by_percent": 6.2, "binding": "No atom of it is within bonding distance of the surface, and it has no ordinary hydrogen bond.", "distance_from_its_Cl_to_Ag_ang": 3.32}}, "orbital_levels_from_the_vacuum_eV": {"about": "An empty level within 1.2 eV of the vacuum is left out.", "r²SCAN+rVV10": {"free_adsorbate": {"highest_filled": -7.3}}}, "runs_below": "They are those on the slab with its adsorbate, and any that ran out of memory. The references' had like inputs, and are left out with their warnings. The first steps were stopped after six on purpose, which the DFT code can call a failure.", "run_times": ["relaxations with a learned potential, and not DFT (78 atoms): 22 s on one shared H100.", "search for poses with the learned potential PET-MAD-S 1.6.0 and D3 (78 atoms): 1,072 s on 16 vCPUs (AMD EPYC).", "r²SCAN+rVV10 first steps from several poses in the DFT code, 3 runs (78 atoms): 714 to 1,720 s each on 8 vCPUs (AMD EPYC, Intel Xeon).", "r²SCAN+rVV10 relaxation, 4 runs (78 atoms): 109 to 671 s each on 8 vCPUs (AMD EPYC, Intel Xeon).", "r²SCAN+rVV10 single point, 3 runs (78 atoms): 289 to 1,018 s each on 16 vCPUs (AMD EPYC, Intel Xeon).", "rev-vdW-DF2 relaxation (78 atoms): 603 s on 8 vCPUs (AMD EPYC).", "rev-vdW-DF2 single point (78 atoms): 470 s on 16 vCPUs (Intel Xeon).", "vdW-DF2 relaxation (78 atoms): 1,424 s on 8 vCPUs (Intel Xeon).", "vdW-DF2 single point (78 atoms): 307 s on 16 vCPUs (Intel Xeon)."]}